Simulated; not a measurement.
{"formula": "CoOs(NH3)6(SCN)6", "space_group": "P-1", "property": "electric field gradients and quadrupole couplings", "method": {"name": "r²SCAN+rVV10", "program": "dft", "known_error": "These runs use the DFT code's usual PAW data, as the ground state did."}, "notes": ["The gradients are for atoms at rest. Vzz is the tensor's principal value of largest size. A coupling is the size of eQVzz/h, for the isotope's tabulated quadrupole moment Q (Stone, IAEA, INDC(NDS)-0833, 2021). A site's number counts its element's sites in the structure's order.", "Spin–orbit coupling is left out, which can move the gradients at and beside Os. In our tests it moved some heavy elements' by next to nothing, and Bi's in Bi₂Se₃ by over half.", "We haven't compared a gradient at Os with measurement, so the known error doesn't cover it.", "The gradients are those of the magnetic state, whose order, uneven filling of the orbitals or slight distortion can give a site a gradient or an asymmetry that the structure's symmetry forbids. Where it makes a site's atoms differ, the largest is given. An NQR line leaves out the hyperfine field of that order, which would split it.", "Our tests had no ²H, and no ¹⁴N in a molecule. Where water or a CH₃, NH₃ or NH₄ group turns, a measured coupling is an average, and can be far smaller.", "The gradient at Os depends on how its open d shell is filled, which spin–orbit coupling, left out here, can change. In our tests on four salts of Fe with nearly degenerate d orbitals, the splittings were mostly 1.6 to 3 times too large.", "The remaining notes are on the crystal's structure and ground state.", "Without a U, the gap in r²SCAN+rVV10 of a compound with moments on an open d shell can be several times too narrow.", "The magnetic orders were compared without spin–orbit coupling, which is strong on Os, and can change which is lowest.", "r²SCAN+rVV10 can choose the wrong magnetic order, or give one to a crystal that really has none."], "caution": "The crystal's structure or ground state is in some doubt; see the notes after the results.", "values": {"sites": {"Co": {"Vzz_1e21_V_per_m2": 0.88, "asymmetry": 0.46, "isotope": "59Co", "quadrupole_coupling_size_MHz": 8.94, "highest_NQR_line_MHz": 1.87}, "Os": {"Vzz_1e21_V_per_m2": 26.1, "asymmetry": 0.71, "Vzz_axis": "at 59° to its shortest bond (to S)", "isotope": "189Os", "quadrupole_coupling_size_MHz": 543, "highest_NQR_line_MHz": 293}, "C1": {"Vzz_1e21_V_per_m2": -3.66, "asymmetry": 0.03}, "C2": {"Vzz_1e21_V_per_m2": -3.61, "asymmetry": 0.04}, "C3": {"Vzz_1e21_V_per_m2": -3.59, "asymmetry": 0.05}, "N1": {"Vzz_1e21_V_per_m2": -3.3, "asymmetry": 0.15, "isotope": "14N", "quadrupole_coupling_size_MHz": 1.63, "highest_NQR_line_MHz": 1.28}, "N2": {"Vzz_1e21_V_per_m2": -3.16, "asymmetry": 0.13, "isotope": "14N", "quadrupole_coupling_size_MHz": 1.56, "highest_NQR_line_MHz": 1.22}, "N3": {"Vzz_1e21_V_per_m2": -5.98, "asymmetry": 0.44, "isotope": "14N", "quadrupole_coupling_size_MHz": 2.96, "highest_NQR_line_MHz": 2.55}, "N4": {"Vzz_1e21_V_per_m2": -6.27, "asymmetry": 0.32, "isotope": "14N", "quadrupole_coupling_size_MHz": 3.1, "highest_NQR_line_MHz": 2.57}, "N5": {"Vzz_1e21_V_per_m2": -3.2, "asymmetry": 0.12, "isotope": "14N", "quadrupole_coupling_size_MHz": 1.58, "highest_NQR_line_MHz": 1.23}, "N6": {"Vzz_1e21_V_per_m2": -6.03, "asymmetry": 0.44, "isotope": "14N", "quadrupole_coupling_size_MHz": 2.98, "highest_NQR_line_MHz": 2.56}, "H1": {"Vzz_1e21_V_per_m2": 3.24, "asymmetry": 0.04, "isotope": "2H", "quadrupole_coupling_size_MHz": 0.224, "highest_NQR_line_MHz": 0.17}, "H2": {"Vzz_1e21_V_per_m2": 3.04, "asymmetry": 0.06, "isotope": "2H", "quadrupole_coupling_size_MHz": 0.21, "highest_NQR_line_MHz": 0.161}, "H3": {"Vzz_1e21_V_per_m2": 3.08, "asymmetry": 0.04, "isotope": "2H", "quadrupole_coupling_size_MHz": 0.213, "highest_NQR_line_MHz": 0.162}, "H4": {"Vzz_1e21_V_per_m2": 3.1, "asymmetry": 0.06, "isotope": "2H", "quadrupole_coupling_size_MHz": 0.214, "highest_NQR_line_MHz": 0.164}, "H5": {"Vzz_1e21_V_per_m2": 3.21, "asymmetry": 0.05, "isotope": "2H", "quadrupole_coupling_size_MHz": 0.222, "highest_NQR_line_MHz": 0.169}, "H6": {"Vzz_1e21_V_per_m2": 3.28, "asymmetry": 0.03, "isotope": "2H", "quadrupole_coupling_size_MHz": 0.227, "highest_NQR_line_MHz": 0.172}, "H7": {"Vzz_1e21_V_per_m2": 3.17, "asymmetry": 0.06, "isotope": "2H", "quadrupole_coupling_size_MHz": 0.219, "highest_NQR_line_MHz": 0.167}, "H8": {"Vzz_1e21_V_per_m2": 3.28, "asymmetry": 0.04, "isotope": "2H", "quadrupole_coupling_size_MHz": 0.226, "highest_NQR_line_MHz": 0.172}, "H9": {"Vzz_1e21_V_per_m2": 3.05, "asymmetry": 0.05, "isotope": "2H", "quadrupole_coupling_size_MHz": 0.211, "highest_NQR_line_MHz": 0.161}, "S1": {"Vzz_1e21_V_per_m2": 21.7, "asymmetry": 0.54, "isotope": "33S", "quadrupole_coupling_size_MHz": 36.3, "highest_NQR_line_MHz": 19.0}, "S2": {"Vzz_1e21_V_per_m2": 21.7, "asymmetry": 0.53, "isotope": "33S", "quadrupole_coupling_size_MHz": 36.3, "highest_NQR_line_MHz": 19.0}, "S3": {"Vzz_1e21_V_per_m2": 21.5, "asymmetry": 0.42, "isotope": "33S", "quadrupole_coupling_size_MHz": 36.1, "highest_NQR_line_MHz": 18.5}}}, "structure": {"cell": {"a": 7.988, "b": 8.06, "c": 8.099, "alpha": 100.25, "beta": 96.59, "gamma": 98.47}, "sites": [["Co", "1a", 0, 0, 0], ["Os", "1h", 0.5, 0.5, 0.5], ["C", "2i", 0.1627, 0.6843, 0.4017], ["C", "2i", 0.3164, 0.5824, 0.8439], ["C", "2i", 0.4126, 0.1591, 0.6799], ["N", "2i", 0.0348, 0.911, 0.7671], ["N", "2i", 0.0869, 0.2293, 0.9661], ["N", "2i", 0.1259, 0.8154, 0.3818], ["N", "2i", 0.1809, 0.5893, 0.8831], ["N", "2i", 0.2312, 0.9658, 0.0776], ["N", "2i", 0.4097, 0.1213, 0.8126], ["H", "2i", 0.001, 0.7814, 0.7293], ["H", "2i", 0.0318, 0.0345, 0.3182], ["H", "2i", 0.0412, 0.3231, 0.0414], ["H", "2i", 0.0457, 0.24, 0.8448], ["H", "2i", 0.1604, 0.9406, 0.7527], ["H", "2i", 0.2169, 0.2601, 0.9835], ["H", "2i", 0.2415, 0.8399, 0.0437], ["H", "2i", 0.2665, 0.9973, 0.2057], ["H", "2i", 0.3219, 0.0319, 0.0232], ["S", "2i", 0.2, 0.4959, 0.4369], ["S", "2i", 0.4079, 0.2014, 0.4868], ["S", "2i", 0.487, 0.4213, 0.2031]], "relaxed_in": "r²SCAN+rVV10", "starting_structure": "a measured one from the Crystallography Open Database"}, "ground_state": {"method": "r²SCAN+rVV10", "program": "dft", "energy_above_hull_meV_per_atom": 148, "magnetic_order": "ferromagnetic", "kind_of_order_is_decided_in_this_method": false}, "notes_on_the_results": {"notes": ["By Löwdin's projections in the DFT code, Os's d orbitals hold 6.90 electrons, and dxy + dx²−y² − (dxz + dyz)/2 − dz² is +0.43, with z along the axis of Vzz. These counts move charge from anions to cations, so they compare only between sites with like neighbours, and to about 0.03 electron. A positive imbalance makes Vzz more positive, but uneven p orbitals, which aren't counted, often outweigh it.", "The remaining notes are on the crystal's structure and ground state.", "The crystal's relaxation began in space group R-3 with 44 atoms in the primitive cell, and didn't keep that symmetry.", "The magnetic order is undecided, since the lowest states are too close to rank with confidence. The spins lie 8.0 Å or more apart and hardly couple, so they would be paramagnetic at all but the lowest temperatures."]}, "run_times": {"this_property": ["r²SCAN+rVV10 single point with electric field gradients (44 atoms, 96 k-points, spin-polarised): 5.7 min on 4 vCPUs (Intel Xeon).", "r²SCAN+rVV10 single point (44 atoms, 96 k-points, spin-polarised): 1.9 min on 16 vCPUs (AMD EPYC).", "Together these used 54 vCPU-minutes."]}}